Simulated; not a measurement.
{"formula": "VNi5Pt2", "space_group": "Pbam", "property": "electric field gradients and quadrupole couplings", "method": {"name": "r²SCAN", "program": "our DFT code", "known_error": "These runs use our DFT code's usual PAW data, as the ground state did."}, "notes": ["The gradients are for atoms at rest. Vzz is the tensor's principal value of largest size. A coupling is the size of eQVzz/h, for the isotope's tabulated quadrupole moment Q (Stone, IAEA, INDC(NDS)-0833, 2021). A site's number counts its element's sites in the structure's order.", "Spin–orbit coupling is left out, which can move the gradients at and beside Pt. In our tests it moved some heavy elements' by next to nothing, and Bi's in Bi₂Se₃ by over half.", "We haven't compared a gradient at Pt with measurement, so the known error doesn't cover it.", "The gradients are those of the magnetic state, whose order, uneven filling of the orbitals or slight distortion can give a site a gradient or an asymmetry that the structure's symmetry forbids. Where it makes a site's atoms differ, the largest is given. An NQR line leaves out the hyperfine field of that order, which would split it.", "The remaining notes are on the crystal's structure and ground state.", "r²SCAN can give a metal moments that are too large, or that the real one lacks, and can choose the wrong order."], "caution": "Some of these results are doubtful; see the notes after them.", "values": {"sites": {"V": {"Vzz_1e21_V_per_m2": 2.63, "asymmetry": 0.01, "isotope": "51V", "quadrupole_coupling_size_MHz": 3.3, "highest_NQR_line_MHz": 0.708}, "Ni1": {"Vzz_1e21_V_per_m2": -2.38, "asymmetry": 0.71, "isotope": "61Ni", "quadrupole_coupling_size_MHz": 9.31, "highest_NQR_line_MHz": 5.03}, "Ni2": {"Vzz_1e21_V_per_m2": 1.21, "asymmetry": 0.09, "isotope": "61Ni", "quadrupole_coupling_size_MHz": 4.76, "highest_NQR_line_MHz": 2.38}, "Ni3": {"Vzz_1e21_V_per_m2": 0.95, "asymmetry": 0.61, "isotope": "61Ni", "quadrupole_coupling_size_MHz": 3.73, "highest_NQR_line_MHz": 1.98}, "Pt": {"Vzz_1e21_V_per_m2": -5.1, "asymmetry": 0.3, "Vzz_axis": "at 46° to its shortest bond (to Ni)"}}}, "structure": {"cell": {"a": 5.144, "b": 10.3, "c": 3.634}, "sites": [["V", "2a", 0, 0, 0], ["Ni", "2c", 0, 0.5, 0], ["Ni", "4g", 0.0027, 0.2453, 0], ["Ni", "4h", 0.2477, 0.6256, 0.5], ["Pt", "4h", 0.2498, 0.3758, 0.5]], "relaxed_in": "r²SCAN", "starting_structure": "a calculated one from the Alexandria database"}, "ground_state": {"method": "r²SCAN", "program": "our DFT code", "energy_above_hull_meV_per_atom": 27, "magnetic_order": "ferrimagnetic"}, "notes_on_the_results": {"notes": ["By Löwdin's projections in our DFT code, Pt's d orbitals hold 8.98 electrons, and dxy + dx²−y² − (dxz + dyz)/2 − dz² is −0.03, with z along the axis of Vzz. These counts move charge from anions to cations, so they compare only between sites with like neighbours, and to about 0.03 electron. A positive imbalance makes Vzz more positive, but uneven p orbitals, which aren't counted, often outweigh it.", "The gradient at Pt is what is left of large parts that cancel.", "The gradient at Ni1, Ni2 and Ni3 is less sure than the known error says. In our repeats of gradients over 0.3 × 10²¹ V/m² that passed our other checks, our DFT code's and VASP's sizes differed by over a quarter at 17 of 48 sites of Ni, against 4% of the sites of most other elements.", "At V, Ni1, Ni2 and Ni3, a coarser mesh of k-points may change the gradient by up to a quarter, or by 0.04 × 10²¹ V/m² where it is small."]}, "run_times": {"this_property": ["Our DFT code, r²SCAN single point with electric field gradients (16 atoms, 980 k-points, spin-polarised): 4.2 min on 16 vCPUs (Intel Xeon).", "Our DFT code, r²SCAN single point with electric field gradients on a coarser k-mesh as a check (16 atoms, 448 k-points, spin-polarised): 2.2 min on 16 vCPUs (Intel Xeon).", "Our DFT code, r²SCAN single point (16 atoms, 448 k-points, spin-polarised): 3.2 min on 16 vCPUs (Intel Xeon).", "Together these used 2.6 vCPU-hours."]}}